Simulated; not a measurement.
{"formula": "FeSi3", "space_group": "P2_1/m", "property": "Mössbauer parameters", "of": {"nucleus": "57Fe"}, "method": {"name": "r²SCAN", "program": "dft", "known_error": "In our tests its isomer shifts missed 37 measured ones by 0.07 mm/s on average, and its splittings were typically a quarter off, but far more in FeSi, FeP and FeSe and where d orbitals are nearly degenerate."}, "notes": ["The parameters are for atoms at rest. Velocities are for the γ ray of 14.41 keV. The splitting has the sign of eQVzz, for the excited level's tabulated quadrupole moment Q of +160 mb (Stone, IAEA, INDC(NDS)-0833, 2021).", "The isomer shift is against α-iron, at room temperature, from the density at the nucleus by a straight line that is fitted to the measured shifts of 37 sites.", "Where the asymmetry is near 1, the signs and Vzz's axis say little.", "The remaining notes are on the crystal's structure and ground state.", "r²SCAN puts the magnetic metals Cr, Fe and Co too low in energy beside many of their compounds, so one that has been made can seem unstable, most of all where that element is among its competing phases."], "values": {"sites": {"Fe": {"isomer_shift_mm_per_s": 0.05, "quadrupole_splitting_mm_per_s": 0.72, "Vzz_1e21_V_per_m2": 3.78, "asymmetry": 0.94, "Vzz_axis": "at 47° to its shortest bond (to Si)"}}}, "structure": {"cell": {"a": 4.457, "b": 3.864, "c": 6.332, "beta": 92.26}, "sites": [["Fe", "2e", 0.149, 0.25, 0.1064], ["Si", "2e", 0.0131, 0.25, 0.7363], ["Si", "2e", 0.3468, 0.25, 0.4491], ["Si", "2e", 0.6493, 0.25, 0.052]], "relaxed_in": "r²SCAN", "starting_structure": "a calculated one from the Alexandria database"}, "ground_state": {"method": "r²SCAN", "program": "dft", "energy_above_hull_meV_per_atom": 127, "magnetic_order": "none"}, "notes_on_the_results": {"notes": ["By Löwdin's projections, Fe's d orbitals hold 7.24 electrons, and dxy + dx²−y² − (dxz + dyz)/2 − dz² is +0.09, with z along the axis of Vzz. These counts move charge from anions to cations, so they compare only between sites with like neighbours, and to about 0.03 electron. A positive imbalance makes Vzz more positive, but uneven p orbitals, which aren't counted, often outweigh it."]}, "run_times": {"this_property": ["r²SCAN single point with electric field gradients, 2 runs (8 atoms): 12 s (1,680 k-points) and 25 s (3,564 k-points) on 16 vCPUs (AMD EPYC).", "r²SCAN single point (8 atoms, 840 k-points): 9 s on 16 vCPUs (AMD EPYC).", "Together these used 12 vCPU-minutes."]}}